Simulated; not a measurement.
{"formula": "CsAgMnTe3", "space_group": "P2_1/m", "property": "orbital make-up of the electronic states", "method": {"name": "r²SCAN+rVV10, with Löwdin's projections of the states", "program": "our DFT code", "known_error": "In our tests on 61 crystals, our DFT code and VASP agreed within 0.05 eV on a centre and 1 point on a share nine times in ten, but another choice of orbitals often changes a share by 10 to 60% of itself, and typically moves a centre by 0.1 eV, or by 0.3 for an early metal's d and 0.7 for a metal's p."}, "notes": ["Our DFT code projects the states on free atoms' orbitals, made orthogonal by Löwdin's method, and our own script averages over energy, so counts and shares are approximate.", "A shell's centre is the mean energy of the middle 80% of its filled states, over all its element's atoms, and its marks are the means around their 10% and 90% points. Its count includes its share of the bonds, so a formally empty shell has one too.", "Energies are from the Fermi level, and states are counted down to −12 eV, or −17 for Cs 5p, Te 5s and Te 5p. A shell may have gaps between its marks, so its centre is a mean and needn't be a level. Weight in a distant band can pull a mark far out, and the centre too.", "Densities of states are of both spins, and are converged to about 5%, except beside narrow peaks and in dips. Those at the Fermi level are averaged over about 0.1 eV, so beside a steep edge they take in its tail.", "The empty d shell of Cs isn't projected on, though those of Ca, Sr and Ba are. So the other atoms' figures take in part of that weight, and can read up to about a fifth higher than they would beside one of those three.", "The rest of the states lies in shells that aren't named, such as most elements' outer s, or in no orbital, as between the atoms. Most metals' empty p shells aren't projected on, so their neighbours' counts and shares take in part of that weight.", "These states are calculated without spin–orbit coupling, which would split Cs 5p and Te 5p.", "The remaining notes are on the crystal's structure and ground state.", "r²SCAN+rVV10 can give a metal moments that are too large, or that the real one lacks, and can choose the wrong order."], "caution": "The crystal's structure or ground state is in some doubt; see the notes after the results.", "values": {"filled_shells": {"Cs 5p": {"electrons_per_atom": 6.0, "centre_eV": -9.12, "lower_mark_eV": -9.5, "upper_mark_eV": -8.9}, "Ag 4d": {"electrons_per_atom": 9.9, "centre_eV": -4.36, "lower_mark_eV": -5.2, "upper_mark_eV": -2.8}, "Mn 3d": {"electrons_per_atom": 5.5, "centre_eV": -3.52, "lower_mark_eV": -4.6, "upper_mark_eV": -1.8}, "Te 5s": {"electrons_per_atom": 1.9, "centre_eV": -11.21, "lower_mark_eV": -12.1, "upper_mark_eV": -8.2}, "Te 5p": {"electrons_per_atom": 4.7, "centre_eV": -2.62, "lower_mark_eV": -4.9, "upper_mark_eV": -0.8}}, "states_at_the_fermi_level_per_eV_per_atom": 0.39, "mean_states_per_eV_per_atom_in_ranges_from_the_fermi_level": {"−1.5 to 0 eV": 0.58, "−0.3 to 0 eV": 0.3, "0 to 0.3 eV": 0.41, "0 to 1.5 eV": 0.36}, "shares_at_the_fermi_level_percent": {"Te 5p": 76, "Mn 3d": 13, "Ag 4d": 3, "Te 5s": 2, "the rest": 6}, "states_at_the_fermi_level_per_eV_per_atom_of_its_element": {"Ag 4d": 0.076, "Mn 3d": 0.3, "Te 5s": 0.014, "Te 5p": 0.6}}, "structure": {"cell": {"a": 9.233, "b": 4.149, "c": 10.759, "beta": 113.03}, "sites": [["Cs", "2e", 0.248, 0.25, 0.283], ["Ag", "2e", 0.0605, 0.25, 0.5986], ["Mn", "2e", 0.688, 0.25, 0.1487], ["Te", "2e", 0.1257, 0.25, 0.8772], ["Te", "2e", 0.5202, 0.25, 0.8744], ["Te", "2e", 0.7365, 0.25, 0.4181]], "relaxed_in": "r²SCAN+rVV10", "starting_structure": "a calculated one from the Alexandria database"}, "ground_state": {"method": "r²SCAN+rVV10", "program": "our DFT code", "energy_above_hull_meV_per_atom": 92, "magnetic_order": "ferromagnetic", "kind_of_order_is_decided_in_this_method": false}, "notes_on_the_results": {"notes": ["Within 1.5 eV of the Fermi level the density of states, per eV and atom and averaged over about 0.1 eV, is highest (0.94) at −1.10 eV. Within 1.5 eV of the Fermi level it is lowest (0.032) at +0.90 eV.", "The remaining notes are on the crystal's structure and ground state.", "The magnetic order is undecided, since the lowest states are too close to rank with confidence."]}, "run_times": {"this_property": ["Our DFT code, r²SCAN+rVV10 single point with density of states (12 atoms, 180 k-points, 896-point k-mesh for the density of states, spin-polarised): 2.8 min on 16 vCPUs (Intel Xeon)."]}}